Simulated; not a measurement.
{"formula": "NbVO4", "space_group": "P2_1/c", "property": "band gap", "method": {"name": "HSE06, without phonons or spin–orbit coupling", "program": "dft", "known_error": "In our tests on seven magnetic oxides of Ti or V, HSE06's gap was 0.9 to 2.2 eV wider than the measured one."}, "notes": ["Excitations within a partly filled d shell can absorb light far below this gap.", "Coordinates of k are in the reciprocal axes of the conventional cell.", "The remaining notes are on the crystal's structure and ground state.", "r²SCAN+U can choose the wrong magnetic order, or give one to a crystal that really has none."], "caution": "The crystal's structure or ground state is in some doubt; see the notes after the results.", "values": {"band_gap_eV": 2.61, "gap_type": "direct", "valence_top_at": "Γ", "conduction_bottom_at": "Γ", "least_direct_gap_eV": 2.61, "sizes_of_the_largest_moments_within_atomic_spheres_μB": {"V": 1.51}}, "structure": {"cell": {"a": 7.131, "b": 5.07, "c": 7.421, "beta": 100.64}, "sites": [["Nb", "4e", 0.1799, 0.2453, 0.3552], ["V", "4e", 0.3306, 0.7446, 0.1804], ["O", "4e", 0.0753, 0.5772, 0.1992], ["O", "4e", 0.1924, 0.0814, 0.0771], ["O", "4e", 0.3045, 0.5807, 0.9251], ["O", "4e", 0.4203, 0.0999, 0.8019]], "relaxed_in": "r²SCAN+U (U = 1 eV on V)", "starting_structure": "a calculated one from the Alexandria database"}, "ground_state": {"method": "r²SCAN+U", "program": "dft", "energy_above_hull_meV_per_atom": 7, "band_gap_eV": 1.21, "magnetic_order": "ferromagnetic"}, "notes_on_the_results": {"notes": ["Both edges belong to the majority spin.", "The conduction bands are as low at a point near k = (0.14, 0.08, 0.26), to within 0.01 eV.", "The remaining notes are on the crystal's structure and ground state.", "The crystal lies 7 meV per atom above another structure of this formula, one from OQMD in space group C2/m."]}, "run_times": {"this_property": ["HSE06 single point with band energies (24 atoms, 24 k-points, bands at 6 k-points, spin-polarised): 80 s on 16 vCPUs (AMD EPYC)."]}}